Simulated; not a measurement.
{"property": "adsorption energy", "adsorbate": "SiHMe3", "adsorbate_name": "trimethylsilane", "adsorbate_formula": "C3H10Si", "surface": "bare bixbyite In₂O₃(111)", "series": ["Adsorption of trimethylsilyl compounds, Me3SiX, on bare bixbyite In₂O₃(111), changing the group X", "Adsorption of SiHMe3 on bare oxides, changing the oxide", "Adsorption of SiHMe3 on bixbyite In₂O₃(111), changing how the surface is ended"], "definition": "The energy of the slab with one adsorbate, less those of the relaxed clean slab and the free adsorbate, so that a negative one means binding. It has no zero-point, thermal or spin–orbit term.", "method": "Plane-wave PAW DFT, with a dipole correction and Gaussian smearing of 0.01 eV, extrapolated to none. r²SCAN+rVV10 relaxed the slabs at a cutoff of 570 eV with the Γ point. rev-vdW-DF2, RPBE-D3, HSE06-D3 and ωB97M-V are self-consistent single points on those structures, at 510 eV (570 for ωB97M-V). D3 is the dftd3 library's, with zero damping for RPBE and Becke–Johnson damping for HSE06. The free adsorbate is in a box, at Γ, relaxed from a conformer that the learned potential OrbMol chose. The DFT code's cutoffs are the middle of a smooth edge, and its single points have its search for lower electronic states. The slab's runs have no spin, and that with the adsorbate was tested for a magnetic state.", "slab": "The slab was cut from the bulk crystal, with 3 trilayers, of which the lowest is held. Its back is bare and relaxed. Its cell has 72 O and 48 In, and one adsorbate on one side, which is 0.56 per nm².", "search": "The learned potential PET-MAD with D3 and another learned potential proposed poses from 240 starts and 48 further moves. DFT took a few steps in 13 trials, and went on to relax 5. The search was for the whole molecule, and didn't look for its reactions, whose products may lie much lower. Starts were put in contact, so a barrier may lie between the gas and a structure here.", "known_errors": "Against 25 measured energies of small molecules on bare MgO, TiO₂ and ZnO, r²SCAN+rVV10 passed our check. It missed them by 0.12 eV on average (20% of their mean), always binding too strongly, and changes between like cases by 0.08 eV (23%). The other methods' errors in the energies were 9% in rev-vdW-DF2, 17% in RPBE-D3, 24% in HSE06-D3 and 19% in ωB97M-V. None of those adsorbates had Si, so this case counts as unchecked. In 76 adsorptions of molecules on silicon and, less often, its oxide and nitride, mostly weak ones, the mean differences from our values corrected to CCSD(T) were 8% (0.05 eV) for r²SCAN+rVV10, 10% for rev-vdW-DF2, 12% for ωB97M-V, 15% for RPBE-D3 and 17% for HSE06-D3. In 70 random cases, two searches that were at least as thorough as this one differed by over 0.05 eV in five (by up to 1.2 eV, or about 50%), and in a sixth only one of them found a minimum with the molecule whole. So a lower structure is missed in a few per cent or more. In 25 cases, 1.3 to 2 times the area moved the energy by 0.02 eV on average (1%), and 0.19 at most. In 27 cases on nine crystalline faces, a slab half as thick again moved it by 0.01 eV on average (1%) and 0.08 at most, but on rutile TiO₂(110) the thickness moved it by up to 0.3 eV (12%).", "doubts": ["Some of these results are doubtful; see the notes after them."], "adsorption_energy_eV": {"r²SCAN+rVV10": -0.83, "rev-vdW-DF2": -0.68, "RPBE-D3": -0.7, "HSE06-D3": -0.93, "ωB97M-V": -0.84}, "agreement": "The 5 functionals agree on the sign. They span 0.25 eV, or 30% of r²SCAN+rVV10's value.", "lower_product_from_another_start": {"about": "So in r²SCAN+rVV10 the whole adsorbate is at best metastable. The barrier to this wasn't calculated and may be high, and other products may lie lower.", "mesh": "This state may have a partly filled band, so it and the clean slab also had single points with a Γ-centred 3×3 mesh. Those raise its energy in r²SCAN+rVV10 by 0.89 eV (22% of the first value), and give the values here. A rise from filling a band belongs to this coverage, and would be smaller for a more dilute adsorbate.", "binding": "It is split into C3H9Si (bonded to the surface's O) and H (bonded to the surface's O). Within the adsorbate 1 Si–H bond opened.", "energy_from_the_same_zero_eV": {"r²SCAN+rVV10": -3.24, "rev-vdW-DF2": -3.41, "RPBE-D3": -3.04, "HSE06-D3": null, "ωB97M-V": null}, "why_null": {"HSE06-D3": "It was run only on the first mesh, which is too coarse for this state.", "ωB97M-V": "This state may have a partly filled band, which a hybrid with full exchange at long range doesn't suit."}, "the_same_on_the_first_mesh_which_is_too_coarse_eV": {"r²SCAN+rVV10": -4.13, "rev-vdW-DF2": -4.31, "RPBE-D3": -3.93, "HSE06-D3": -4.08, "ωB97M-V": null}}, "log10_of_the_desorption_rate_per_s": {"about": "Only an estimate, which takes the binding energy for the barrier. Its prefactor of 1e16 per second is assumed, and could be off by two or three powers of ten. Each 0.1 eV of error in the energy is about another, and r²SCAN+rVV10 mostly binds too strongly, so the true rate is probably higher, and may lie outside the range. A reaction may come first.", "150 °C": {"r²SCAN+rVV10": 6, "range_over_the_functionals": [5, 8]}, "300 °C": {"r²SCAN+rVV10": 9, "range_over_the_functionals": [8, 10]}}, "in_r²SCAN+rVV10": {"geometry": {"about": "A bond here is a distance within 0.4 Å of the sum of two covalent radii, or 0.3 Å with H, and a partial one within about 0.7 Å.", "binding": "Its H is near enough to the surface's In for a long or partial bond.", "bonds_to_the_surface": {"adsorbate H (which had bonds to 1 Si) to surface In (which had bonds to 5 O)": {"ang": [2.31], "bond_index_ICOBI": [0.1]}}, "height_of_its_lowest_Si_over_the_outermost_O_ang": 1.92, "its_most_changed_bonds_free_and_adsorbed_ang": {"Si–H": [[1.492, 1.516]], "Si–C": [[1.87, 1.855], [1.87, 1.867], [1.87, 1.87]]}, "largest_move_in_the_slab_but_for_H_ang": {"O": 0.07}, "shortest_distance_to_its_periodic_images_ang": 9.48}, "parts_of_the_energy_eV": {"straining_the_slab": 0.04, "straining_the_adsorbate": 0.05, "joining_the_two_in_those_shapes": -0.92}, "rVV10's_term_within_the_whole_eV": -0.36, "bader_charges_e": {"net_on_the_adsorbate's_atoms": 0.03, "at_its_closest_bonds_before_and_after": {"adsorbate H (which had bonds to 1 Si)": [-0.72, -0.72], "surface In (which had bonds to 5 O)": [1.89, 1.9]}}, "dipole_of_the_free_adsorbate_debye": 0.62, "shift_of_the_vacuum_level_on_adsorption_eV": -0.42, "other_relaxed_structures_on_the_first_mesh": [{"binding": "Its H is near enough to the surface's In for a long or partial bond.", "closest_bonds": ["adsorbate H (which had bonds to 1 Si) to surface In (which had bonds to 5 O), 2.33 Å"], "energy_from_the_same_zero_eV": -0.79}], "structure": {"about": "In Å, from the slab's nearest atom, with z along the outward normal.", "cell_ang": [[14.324, 0.0, 0.0], [-7.162, 12.405, 0.0], [0.0, 0.0, 29.0]], "adsorbate": ["Si 1.96 -1.02 2.86", "H 1.56 -0.96 1.40", "C 2.03 -2.84 3.28", "H 1.08 -3.34 3.08", "H 2.26 -2.97 4.34", "H 2.81 -3.37 2.72", "C 0.67 -0.08 3.80", "H -0.31 -0.55 3.70", "H 0.58 0.94 3.41", "H 0.91 -0.03 4.87", "C 3.65 -0.24 2.94", "H 3.65 0.79 2.56", "H 4.02 -0.21 3.97", "H 4.38 -0.82 2.37"], "nearest_atoms_of_the_slab": ["In 0.00 0.00 0.00", "O 3.79 2.14 0.43", "O 0.52 -1.99 -0.73", "O 0.22 1.89 0.94", "O 3.73 -4.48 0.43", "O 1.83 0.63 -0.93", "In 2.06 -3.37 -0.18", "O 0.32 -4.49 0.47", "In 3.90 0.20 -0.39", "O 3.76 -1.88 -0.45", "O -1.72 -1.16 0.60", "O 6.03 0.80 -0.43", "In 1.83 2.78 -0.18", "In -1.30 -3.14 0.06"]}}, "orbital_levels_from_the_vacuum_eV": {"about": "A thin slab's edges differ from a thick crystal's, and may be those of either face. An empty level within 1.2 eV of the vacuum is left out.", "r²SCAN+rVV10": {"clean_slab_over_the_whole_zone": {"highest_filled": -6.5, "lowest_empty": -5.09}, "free_adsorbate": {"highest_filled": -7.49}, "with_the_adsorbate_on_the_mesh": {"highest_filled": -6.1, "lowest_empty": -4.65, "shares_of_those_on_the_adsorbate": [0.0, 0.02]}}, "HSE06": {"clean_slab_over_the_whole_zone": {"highest_filled": -7.18, "lowest_empty": -4.79}, "free_adsorbate": {"highest_filled": -8.15}, "with_the_adsorbate_on_the_mesh": {"highest_filled": -6.8, "lowest_empty": -4.37, "shares_of_those_on_the_adsorbate": [0.0, 0.01]}}}, "notes_on_the_results": {"doubts": ["In the product from another start the highest filled level lies on the slab, and in HSE06 is 1.9 eV above that of the clean one, when both are counted from the vacuum on the slab's far side. That is close to the clean one's gap on the relaxations' mesh (2.4 eV), given that a transfer of charge also shifts the bands. So electrons have probably gone into the slab's conduction band. That energy may then depend more than usual on the coverage and the functional, and a self-trapped state, which could be lower, wasn't searched for."]}, "runs_below": "They are those on the slab with its adsorbate, and any that ran out of memory. The references' had like inputs, and are left out with their warnings. The first steps were stopped after six on purpose, which the DFT code can call a failure.", "run_times": ["relaxations with a learned potential, and not DFT (134 atoms): 44 s on one shared H100.", "search for poses with the learned potential PET-MAD-S 1.6.0 and D3 (134 atoms): 1,735 s on 16 vCPUs (AMD EPYC).", "r²SCAN+rVV10 first steps from several poses in the DFT code, 4 runs (134 atoms): 210 to 1,117 s each on 8 vCPUs (AMD EPYC, Intel Xeon).", "r²SCAN+rVV10 relaxation, 5 runs (134 atoms): 421 to 944 s each on 8 vCPUs (AMD EPYC, Intel Xeon).", "r²SCAN+rVV10 single point, 4 runs (134 atoms): 146 to 331 s each on 16 vCPUs (Intel Xeon).", "rev-vdW-DF2 and RPBE single points, 2 runs (134 atoms): 138 to 260 s each on 8 vCPUs (Intel Xeon).", "HSE06 single point, 2 runs (134 atoms): 806 to 829 s each on 8 vCPUs (AMD EPYC, Intel Xeon).", "run in the DFT code that needed more memory, 2 runs: 973 to 1,082 s each on 8 vCPUs (Intel Xeon).", "ωB97M-V single point, 2 runs (134 atoms): 826 to 1,110 s each on 16 vCPUs (AMD EPYC).", "rev-vdW-DF2 single point (134 atoms): 170 s on 16 vCPUs (AMD EPYC).", "RPBE single point (134 atoms): 164 s on 16 vCPUs (Intel Xeon)."]}